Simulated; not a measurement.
{"material": "amorphous B₅₃Si₄₇ at 2.179 g/cm³", "family": "covalent amorphous films", "design": {"base": "Si", "second": "B", "second_percent": 53, "third": null, "third_percent": 0, "fourth": null, "fourth_percent": 0, "packing": 92}, "nominal_atomic_percent": {"B": 53.0, "Si": 47.0}, "method": "One cell of this glass, which learned potentials quenched from the melt and DFT then relaxed. One cell's values scatter about the glass's. Springs hindered gas molecules from forming while it was hot, and where there is Si they also hinder any O from bonding to C or H. The density is an input. So fast a quench leaves far more dangling bonds than a real film has, and the composition may really crystallise or unmix. VASP then calculated the cells in r²SCAN+rVV10 at one k-point, without spin. A cell counts as relaxed if no force is over 0.15 eV/Å. A learned potential proposes how the ions follow a strain or a field, and directions in which it slides are pinned. That can leave one cell's modulus a fifth too high. The moduli are Voigt's averages, an upper bound. Neighbours are counted within 0.4 Å of the sum of their covalent radii but not across four-membered rings, and their means are over the atoms other than hydrogen. The mean bond length averages each kind of bond's median, and leaves out bonds to hydrogen. The formation energy is from the elements' crystals and molecules, whose runs had their own cutoff and k-meshes, with no correction. The electrons' responses are plain r²SCAN's. The spectrum is of independent electrons on a finer mesh, with the empty bands raised by HSE06's shift. The index is at 633 nm, from ε∞ in a finite field, with that spectrum's dispersion. A defect's absorption can pull a cell's index below √ε∞.", "check_against_measurements": {"summary": "Against measurements on deposited films, at their measured densities, this method's mean error, and its root-mean-square error in a change, were: Young's modulus 15% high and 31% (9 cases, and 4 with no value); index 31% high and 76% (10 cases, and 7 with no value); dielectric constant κ 4% low and 23% (13 cases, and 1 with no value). Over amorphous materials of all sorts, they were 1% high and 2% for 50 bond lengths, and 1% high and 13% for 53 coordination numbers. The index did no better than predicting no change. No formation energy or thermal conductivity was compared.", "properties": {"Young's modulus": {"bar": "missed, with an error in a change of 31%, against a bar of 22% and 143% for predicting no change", "least_change_taken_as_resolved": "37%"}, "dielectric constant κ": {"bar": "missed, with an error in a change of 23%, against a bar of 15% and 40% for predicting no change", "least_change_taken_as_resolved": "27%"}, "mean bond length": {"bar": "missed, with an error in a change of 2.7% among films, against a bar of 2% and 22% for predicting no change", "least_change_taken_as_resolved": "4%"}, "mean coordination number": {"bar": "missed, with an error in a change of 13% (15% among films), against a bar of 10% and 69% for predicting no change", "least_change_taken_as_resolved": "17%"}}, "failed": {"refractive index": "an error in a change of 76%, against a bar of 3.5% and 18% for predicting no change"}}, "atoms_in_the_cell": {"B": 54, "Si": 48}, "density_g_per_cm3": 2.179, "youngs_modulus_gpa": 142.399, "mean_coordination": 4.706, "mean_bond_length_angstrom": 2.046, "formation_energy_ev_per_atom": 0.347, "pressure_gpa": -6.267, "bulk_modulus_gpa": 77.598, "shear_modulus_gpa": 59.623, "failures": [], "structure_from_the_learned_potential": {"cubic_cell_side_angstrom": 11.376, "positions_angstrom": {"B": [[1.627, 6.984, 3.878], [10.175, 3.55, 3.734], [9.293, 1.306, 10.338], [8.781, 9.568, 9.437], [3.366, 10.461, 4.109], [10.871, 0.337, 2.893], [1.245, 6.129, 5.408], [2.288, 0.372, 4.513], [11.116, 1.269, 5.762], [1.199, 5.845, 2.47], [1.405, 10.244, 4.819], [1.562, 1.59, 10.892], [1.027, 5.01, 6.717], [2.179, 7.513, 5.538], [9.596, 4.156, 5.354], [6.921, 8.864, 2.398], [9.355, 1.7, 8.679], [9.209, 7.915, 9.892], [2.649, 9.03, 1.593], [10.473, 9.023, 9.211], [10.388, 7.294, 8.738], [9.866, 5.37, 3.918], [8.124, 8.371, 3.558], [1.597, 3.278, 10.783], [6.917, 7.437, 8.039], [0.039, 4.704, 3.134], [10.902, 4.018, 6.58], [2.87, 5.946, 2.883], [9.299, 8.837, 6.56], [2.195, 3.486, 9.099], [8.486, 6.337, 3.373], [10.849, 2.849, 5.242], [2.314, 9.548, 11.35], [0.142, 6.122, 4.0], [7.497, 8.218, 9.451], [5.982, 7.72, 1.336], [0.464, 0.313, 4.544], [8.554, 6.78, 8.508], [8.066, 7.52, 6.755], [10.797, 8.624, 7.493], [9.772, 7.226, 7.083], [1.117, 9.868, 1.208], [11.117, 10.193, 3.944], [6.322, 10.729, 11.201], [1.663, 5.037, 8.358], [9.699, 9.964, 7.89], [5.287, 8.645, 2.75], [3.824, 9.53, 2.712], [10.997, 10.069, 2.189], [1.324, 0.434, 9.706], [0.532, 3.231, 3.77], [0.599, 4.009, 9.434], [0.402, 0.096, 1.42], [6.413, 8.678, 4.056]], "Si": [[5.066, 9.78, 5.137], [1.278, 9.087, 6.567], [9.242, 2.782, 0.344], [8.194, 11.059, 10.635], [9.294, 9.622, 4.727], [7.733, 3.949, 6.451], [10.582, 5.904, 5.91], [2.305, 1.609, 8.346], [6.167, 11.162, 6.92], [7.815, 1.645, 7.156], [3.419, 4.179, 10.699], [3.97, 4.485, 3.956], [7.961, 0.282, 5.168], [5.041, 0.723, 10.636], [3.915, 8.093, 6.366], [2.909, 0.165, 0.186], [3.12, 9.57, 8.084], [7.498, 6.247, 1.474], [11.21, 4.143, 11.369], [10.097, 0.51, 7.292], [0.431, 6.107, 9.666], [1.217, 1.52, 2.941], [9.133, 9.236, 1.783], [3.895, 7.379, 1.921], [5.32, 2.987, 0.179], [10.266, 3.506, 8.418], [7.404, 4.277, 11.221], [7.115, 10.743, 1.64], [7.587, 9.44, 7.691], [9.353, 7.333, 0.446], [7.252, 6.968, 4.923], [5.038, 2.515, 2.633], [5.147, 6.463, 7.548], [11.08, 0.637, 10.983], [3.562, 8.424, 10.092], [3.34, 6.049, 9.263], [7.205, 1.282, 3.124], [1.788, 1.602, 6.039], [0.151, 6.343, 0.726], [1.904, 3.815, 5.171], [1.43, 8.908, 3.263], [3.447, 0.654, 2.602], [8.252, 4.784, 8.791], [0.676, 9.95, 10.171], [5.933, 8.723, 10.873], [5.748, 5.142, 5.59], [9.436, 1.993, 2.63], [4.27, 0.274, 8.409]]}}, "structure_relaxed_by_dft": {"cubic_cell_side_angstrom": 11.376, "positions_angstrom": {"B": [[1.709, 6.977, 3.866], [10.223, 3.497, 3.822], [9.274, 1.254, 10.543], [8.728, 9.513, 9.479], [3.6, 10.669, 4.158], [10.802, 0.328, 2.904], [1.276, 6.257, 5.428], [2.233, 0.262, 4.599], [10.966, 1.221, 5.827], [1.279, 5.827, 2.444], [1.216, 10.147, 4.873], [1.534, 1.637, 10.78], [1.08, 5.058, 6.717], [2.287, 7.611, 5.446], [9.633, 4.14, 5.44], [7.114, 8.802, 2.327], [9.79, 1.671, 9.043], [9.182, 7.854, 9.867], [2.674, 9.137, 1.748], [10.41, 9.013, 9.22], [10.355, 7.277, 8.706], [9.917, 5.344, 3.966], [8.169, 8.11, 3.545], [1.647, 3.322, 10.768], [6.936, 7.361, 8.07], [0.183, 4.648, 3.252], [10.98, 4.033, 6.653], [2.943, 6.01, 2.835], [9.24, 8.835, 6.553], [2.19, 3.539, 9.077], [8.547, 6.33, 3.368], [10.81, 2.781, 5.337], [2.314, 9.542, 0.018], [0.196, 6.151, 4.001], [7.398, 8.191, 9.481], [5.955, 7.755, 1.335], [0.389, 0.269, 4.598], [8.613, 6.703, 8.44], [8.038, 7.453, 6.766], [10.738, 8.621, 7.492], [9.759, 7.228, 7.037], [1.156, 9.926, 1.289], [11.001, 10.155, 3.954], [6.256, 10.706, 11.102], [1.711, 5.113, 8.367], [9.611, 9.96, 7.914], [5.501, 9.084, 2.601], [3.985, 9.913, 2.642], [10.881, 10.075, 2.175], [1.306, 0.411, 9.677], [0.605, 3.142, 3.797], [0.658, 4.1, 9.481], [0.404, 0.079, 1.462], [6.559, 8.69, 4.007]], "Si": [[5.21, 9.886, 5.152], [1.197, 9.058, 6.616], [9.25, 2.794, 0.458], [8.27, 10.918, 10.845], [9.228, 9.474, 4.674], [7.757, 3.823, 6.431], [10.64, 5.908, 5.903], [2.239, 1.667, 8.335], [6.117, 11.172, 7.066], [7.811, 1.383, 6.685], [3.452, 4.252, 10.747], [3.98, 4.525, 3.924], [7.596, 11.3, 4.815], [5.045, 0.749, 10.555], [4.01, 8.191, 6.344], [2.921, 0.165, 0.067], [3.058, 9.515, 8.054], [7.498, 6.26, 1.501], [11.234, 4.133, 0.039], [9.938, 0.528, 7.409], [0.468, 6.194, 9.645], [1.222, 1.409, 2.976], [9.083, 9.47, 1.366], [3.936, 7.507, 1.941], [5.338, 2.999, 0.123], [10.359, 3.513, 8.516], [7.433, 4.28, 11.24], [6.73, 10.749, 1.606], [7.562, 9.399, 7.734], [9.333, 7.333, 0.428], [7.27, 6.839, 4.966], [4.963, 2.557, 2.561], [5.148, 6.459, 7.549], [11.093, 0.642, 11.027], [3.534, 8.44, 10.09], [3.38, 6.131, 9.293], [7.078, 1.275, 2.978], [1.69, 1.663, 5.998], [0.15, 6.369, 0.679], [1.987, 3.879, 5.148], [1.303, 8.895, 3.252], [3.452, 0.656, 2.499], [8.27, 4.68, 8.78], [0.626, 9.951, 10.179], [5.87, 8.709, 10.821], [5.752, 5.11, 5.603], [9.387, 1.982, 2.702], [4.132, 0.243, 8.38]]}}, "run_times": ["melt and quenches on learned NEPs in LAMMPS, and an anneal on PET-MAD-S 1.6, 6 runs (98 to 102 atoms): 4,046 to 7,311 s each on 4 vCPUs (AMD EPYC).", "r²SCAN+rVV10 relaxation in VASP, 6 runs (98 to 102 atoms): 341 to 1,314 s each on 16 vCPUs (AMD EPYC, Intel Xeon).", "r²SCAN response to a field in VASP, 2 runs (98 atoms): 1,388 to 1,403 s each on 16 vCPUs (AMD EPYC).", "r²SCAN+rVV10 force constants in VASP, with no result: 301 s on 16 vCPUs (AMD EPYC).", "r²SCAN+rVV10 elastic constants in VASP, 6 runs (98 to 102 atoms): 463 to 1,203 s each on 16 vCPUs (AMD EPYC, Intel Xeon).", "HSE06 levels in VASP, 4 runs (98 to 102 atoms): 49 to 94 s each on 16 vCPUs (AMD EPYC, Intel Xeon).", "r²SCAN optical spectrum in VASP, 4 runs (98 to 102 atoms): 179 to 328 s each on 16 vCPUs (AMD EPYC, Intel Xeon).", "r²SCAN response to a field in VASP, with no result, 2 runs: 35 to 60 s each on 16 vCPUs (AMD EPYC, Intel Xeon).", "r²SCAN+rVV10 force constants in VASP (98 atoms): 516 s on 16 vCPUs (AMD EPYC)."]}